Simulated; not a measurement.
{"formula": "HfO2", "space_group": "Pbca", "property": "point defect", "of": {"defect": "Er on Hf's site"}, "method": {"name": "r²SCAN supercell at one k-point, searched from several starting structures in PBEsol, relaxed in VASP, given its energies by single points in our DFT code, corrected for its size, and set against HSE06's band edges, with VASP's changes of energy in a larger supercell of 192 atoms, with the 4f electrons of Er held in the core, as many as Er³⁺ has", "program": "VASP 6.6.1 for the supercells' structures, with our DFT code for their energies, our DFT code for the band edges and the permittivity, and pydefect 0.10.1 for the correction", "known_error": "This sort of defect wasn't checked systematically, but donors' levels deeper than 0.1 eV were 0.4 eV from measured ones on average, and anion vacancies' 0.6 eV; any level at which the 4f shell of Er gains or loses an electron is missing, and so is any charge that needs one, and localised holes were up to 0.8 eV too deep; formation energies were 0.5 eV off for Schottky and Frenkel pairs, nearly all in halides, and a like calculation of neutral oxygen vacancies was 0.8 eV off; those tests had no larger supercell. All those tests but the oxygen vacancies' had VASP's energies for the supercells, and not our DFT code's. The cells weren't relaxed again in our DFT code, which would usually change the energies only slightly. A capture's relaxation and emission peak are more sensitive to that."}, "notes": ["Charges from +1 to −1 were calculated, in a supercell of 96 atoms whose images lie 10.5 Å apart. There, at one mean-value k-point, away from Γ, VASP relaxed 24 defect structures with PBEsol, and then, with r²SCAN, the best at each charge that the defect held. A relaxation stops, often at its first step in the second functional, once it is predicted to gain under 4 meV more in the first or 8 meV in the second, and that gain is counted. One that runs out of steps may have up to 50 meV left. The size correction (after Kumagai and Oba) uses a static permittivity of 19 to 23 by axis.", "The 4f electrons of Er are held in the core, so any band edge, level or trapping that they would bring is left out.", "The remaining notes are on the crystal's structure and ground state.", "The measured crystal that matches it was made under high pressure, and may be only metastable at normal pressure.", "A real form can lie above another if it is made at high pressure or temperature. DFT can also misrank two forms, as r²SCAN puts rutile above anatase, and hcp Co above bcc.", "The gap in r²SCAN is typically 20 to 30% too narrow, by our tests."], "caution": "Some of these results are doubtful; see the notes after them.", "structure": {"cell": {"a": 5.063, "b": 10.012, "c": 5.23}, "sites": [["Hf", "8c", 0.2453, 0.1155, 0.0351], ["O", "8c", 0.0023, 0.0229, 0.7385], ["O", "8c", 0.1275, 0.7102, 0.3742]], "relaxed_in": "r²SCAN", "starting_structure": "a measured one from the Crystallography Open Database"}, "values": {"host_band_gap_eV": 5.97, "stable_charges": [1, 0, -1], "transition_levels": [{"charges": "+1/0", "above_valence_band_eV": null, "below_conduction_band_eV": null}, {"charges": "0/-1", "above_valence_band_eV": 0.85, "below_conduction_band_eV": 5.12, "kind": "hole localised at the defect"}], "formation_energy_with_fermi_level_at_valence_band_top_eV": {"+1": null, "0": 1.8, "-1": 2.65}, "formation_energy_with_fermi_level_in_mid_gap_eV": -0.33, "growth_for_these_energies": {"favours_the_defect": "most", "chemical_potentials_from_elements_at_0_K_eV": {"Er": -8.49, "Hf": -9.16}, "in_equilibrium_with": ["O₂ gas at 1000 K and 1 bar", "solid Er₄Hf₃O₁₂ (structure by analogy)"]}, "unpaired_electrons_outside_4f_shells": {"+1": null, "0": 1, "-1": 0}, "capture_of_a_carrier": {"charge_before": 0, "captures": "electron", "zero_phonon_line_eV": 5.12, "relaxation_energy_eV": 1.13, "mean_phonon_energy_meV": 51, "huang_rhys_factor": 22.2, "classical_barrier_to_nonradiative_capture_eV": 3.52, "emission_peak_if_radiative_eV": 3.99, "emission_width_at_300_K_eV": 0.65}}, "ground_state": {"method": "r²SCAN", "program": "our DFT code", "energy_above_hull_meV_per_atom": 15, "magnetic_order": "none"}, "notes_on_the_results": {"notes": ["Aligned by the mean electrostatic potential, HSE06's valence-band top lies 0.72 eV below r²SCAN's, and its conduction-band bottom 0.46 eV above r²SCAN's, whose gap is 4.79 eV with the supercell's settings. These values leave out spin–orbit coupling, which hardly changes the ground state's gap. Unless it is said below, a deep level stays put while those edges move, so its depth changes by that edge's shift.", "The formation energies and levels are from single points in our DFT code with r²SCAN, at the same k-point, on the structures that VASP relaxed: the perfect cell's and the defect's at charges of +1, 0 and −1, and also as the trapped hole distorts it. The elements' energies are our DFT code's too, as the chemical potentials are. The structures, the spins, the orbitals that decide which states count, the changes in the larger supercell and the relaxation that follows a capture are VASP's. So are r²SCAN's own gap and band edges above, and the energy by which the perfect crystal traps a carrier, which therefore compares only roughly with the energies here. Our DFT code holds the 4f electrons of Er in the core too, with an f projector that was set by agreement with VASP.", "With r²SCAN, VASP also relaxed the states that are stable or nearly so in a larger supercell, of 192 atoms whose images lie 14.2 Å apart, and corrected them likewise. That changed their energies by −0.02 eV at +1, −0.01 eV at 0 with the hole trapped and −0.01 eV at −1. The results include those changes, while the structures, the relaxation that follows a capture and any other state's energy are the first cell's.", "The level (+1/0) isn't settled, since if the localised hole comes out too deep, it comes out too near the valence band. At the level (0/−1) the hole is localised on a single O (one with 1 Er and 2 Hf neighbours). Its energy is taken from the orbital that it empties, in the distorted cell with that orbital filled, since r²SCAN would spread it out, and moves with the valence-band top from r²SCAN to HSE06.", "At a charge of −1, it has 7 O at 2.15 to 2.31 Å, where Hf had 7 O at 2.04 to 2.21 Å. At a charge of +1, it has 7 O at 2.14 to 2.31 Å, where Hf had 7 O at 2.04 to 2.21 Å, and lies 0.3 Å off the site, and one O atom has moved 0.9 Å off its site. At a charge of 0 the defect has the localised hole. 58% of its orbital is on one O, with 19% on another O nearby. The first O's 2 bonds to Hf, of 2.00 to 2.05 Å, lengthen by 0.10 Å, and its bond to Er, of 2.28 Å, lengthens by 0.09 Å.", "At a charge of 0 the defect can capture an electron from the conduction-band bottom, which frees 5.12 eV. The atoms then move, by 2.9 amu^½ Å in mass-weighted distance, and give 1.13 eV to phonons, so the emission peaks at 3.99 eV. Of that relaxation, 0.30 eV is the correction for the cell's size, mostly for the ions' polarisation beyond it. The motion and its forces are only those within the cell. By the forces that set off that motion, the phonons' mean energy is 51 meV, and so the Huang–Rhys factor is 22. That makes the band 0.57 eV wide at half its height in the cold, and 0.65 eV at 300 K. The two states' parabolas cross 3.5 eV up, which is the classical barrier to capture without light. Any error in HSE06's gap passes into these energies. Stiff modes rule the phonons' mean energy, so the Huang–Rhys factor is a lower bound. This isn't the light of a transition within Er's own d or f shells, which wasn't calculated. In our tests in GaN, this method's emission peaks were 0.15 to 0.9 eV too low.", "By this method a hole also traps itself in the perfect crystal, by 0.63 eV, so no more than the rest of its depth binds it to the defect.", "O₂ is taken as no richer than at 1000 K and 1 bar, and all else is at 0 K. With the Fermi level less than 3.32 eV below the conduction-band bottom its energy is below zero, so it would form until it had pushed the Fermi level back.", "The charge 0 is stable by only 0.11 eV, which is within this method's error, so it may not be stable at all. This Er has no valence electron left to give once the defect's charge is −1, so at +1 the further holes are on the host's atoms, some of which may have formed a new bond. Only the nearest neighbours are listed, so longer bonds may be left out. HSE06 often makes so wide a gap too narrow, by a few tenths of an eV or, in the widest, by over 2 eV, so levels may lie further from one edge or both than is given, and one just inside the true gap may be missed. The edges' error also passes into the formation energies of charged states, and of those with a shallow or localised carrier.", "With two or more holes, this defect may have a lower structure than the search found, since two O atoms can then bond, and not every pair was tried. So the values that this is likeliest to change aren't given, and the others are for the structures that were found.", "The remaining notes are on the crystal's structure and ground state.", "The crystal lies 15 meV per atom above another structure of this formula, a measured one (COD 1528988) in space group P2_1/c."]}, "run_times": {"this_property": ["Our DFT code, r²SCAN single point, 2 runs: 27 s (24 atoms, 48 k-points) and 1.9 min (96 atoms, 1 k-point) on 4 vCPUs.", "Our DFT code, r²SCAN single point, 4 runs (96 atoms, 1 k-point): from 14 s (charged cell) to 28 s (spin-polarised) on 16 vCPUs (Intel Xeon), summing to 73 s.", "Our DFT code, HSE06 single point with band energies (24 atoms, 18 k-points, bands at 8 k-points): 4.3 min on 16 vCPUs (Intel Xeon).", "Our DFT code, r²SCAN single point with band energies, 2 runs (24 atoms, 64 k-points): 20 s (bands at 4 k-points) and 28 s (bands at 14 k-points) on 4 vCPUs.", "Our DFT code, r²SCAN DFPT Γ-point phonons, permittivity and Born charges with their ground state (24 atoms, 48 k-points, further k-points of its own for the field's response): 2.5 min on 4 vCPUs (AMD EPYC 9R05).", "pydefect, finite-size charge corrections, 35 runs: 2 to 4 s each on 4 vCPUs, summing to 99 s.", "Its runs, timed or not, include those on the perfect crystal, and any on an element, but not those behind its hull of competing phases."]}}